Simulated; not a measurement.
{"formula": "Ca3Ni8Pd", "space_group": "R-3m", "property": "magnetic ground state among collinear orders", "method": {"name": "r²SCAN", "program": "dft", "known_error": "On metals of V to Ni other than oxides and halides in our tests, it told rightly whether a magnet has a net moment or is an antiferromagnet in 82 of 96, made strong magnets' net moments 14% too large on average, and gave moments to 13 of 22 that have no magnetic order. Its competing phases and elements may have used any of our builds. Put on one zero, their energies agreed within 0.13 meV per atom in nine of ten, but about one magnetic run in fifty ended in another state."}, "notes": ["The moments are spins alone, and a site's is that within a sphere whose radius is about 0.4 of its atom's shortest bond.", "A label such as Ca1 counts that element's sites, in the structure's order.", "Moments that are too large can reverse the polarisation's sign, as they do in iron.", "In our tests r²SCAN made most magnetic metals' net moments too large, a few by over half. A weak moment can be several times too large, and even a large one may not be real."], "caution": "Some of these results are doubtful; see the notes after them.", "values": {"magnetic_order": "ferromagnetic", "kind_of_order_is_decided_in_this_method": false, "net_moment_μB_per_formula_unit": 3.18, "magnetisation_T": 0.21, "site_moments_μB": {"Ca1": -0.04, "Ca2": -0.05, "Ni1": 0.53, "Ni2": 0.48, "Pd": 0.03}, "spin_polarisation_at_fermi_level_percent": -50, "list_of_orders": [{"order": "spins opposed in none of the Ni1–Ni2 pairs at 2.38 Å, none at 2.41 Å, none of the Ni1–Ni1 pairs at 2.86 Å and all of the Ni2–Ni2 pairs at 4.66 Å", "energy_meV_per_magnetic_atom": -0.1}, {"order": "parallel spins", "energy_meV_per_magnetic_atom": 0}, {"order": "spins opposed in none of the Ni1–Ni2 pairs at 2.38 Å, all at 2.41 Å, all of the Ni1–Ni1 pairs at 2.86 Å and all of the Ni2–Ni2 pairs at 4.66 Å (0.4 μB on Ni)", "energy_meV_per_magnetic_atom": 19.2}, {"order": "spins opposed in all of the Ni1–Ni2 pairs at 2.38 Å, none at 2.41 Å, all of the Ni1–Ni1 pairs at 2.86 Å and all of the Ni2–Ni2 pairs at 4.66 Å (0.2 μB on Ni)", "energy_meV_per_magnetic_atom": 34}]}, "structure": {"cell": {"a": 4.956, "c": 24.833}, "sites": [["Ca", "3a", 0, 0, 0], ["Ca", "6c", 0, 0, 0.138], ["Ni", "6c", 0, 0, 0.3327], ["Ni", "18h", 0.1662, 0.8338, 0.256], ["Pd", "3b", 0, 0, 0.5]], "relaxed_in": "r²SCAN", "starting_structure": "a calculated one from the Open Quantum Materials Database"}, "ground_state": {"method": "r²SCAN", "program": "dft", "energy_above_hull_meV_per_atom": 0}, "notes_on_the_results": {"notes": ["By their coarse meshes of k-points, the list's energies can be several meV off.", "The polarisation is averaged over about 0.1 eV, and is negative since it favours the minority spin.", "The magnetic order is undecided, since the lowest states are too close to rank with confidence. One of them has opposed spins and no net moment, and the values are for another.", "No state is clearly lower than this one, of those found from 35 collinear starts. The list's distances and energies, per Ni, are from rougher runs with fewer k-points, on the structure relaxed from parallel spins. With the full k-points, and relaxed only where that promised a gain, the best other state lies 0.1 meV per Ni lower. That is so slight that parallel spins are shown by convention. The list leaves out further states, from +20 up."]}}